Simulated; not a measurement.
{"formula": "HfZrGe2O8", "space_group": "I-4m2", "property": "relaxed structure and formation energy", "method": {"name": "r²SCAN", "program": "dft", "known_error": "On oxides and halides in our tests, it missed measured formation enthalpies by 0.07 eV per atom and volumes by 1% on average. Its competing phases and elements may have used any of our builds. Put on one zero, their energies agreed within 0.13 meV per atom in nine of ten, but about one magnetic run in fifty ended in another state."}, "notes": ["A learned potential took the relaxation's first steps, and DFT finished it. No distortion of lower symmetry was looked for, except any that an order of spins or orbitals brings, so the crystal may be unstable against one.", "The values with spin–orbit coupling rest on a further run, with no atom moved. All the others leave it out.", "The hull is built from a list of measured and predicted phases of these elements, in the same method. Most of those were relaxed by a learned potential and then loosely by DFT, which in a few left the potential's cell as it was.", "In our tests the cohesive energies of 22 transition metals missed by 0.4 eV per atom on average, and a compound carries its elements' errors in proportion.", "A label such as Ge1 counts that element's sites, in the structure's order.", "The formation energy is relative to hcp Hf, ω-Zr (lower in r²SCAN than its usual form), diamond Ge and O₂ molecules.", "Our list of phases has no other structure of this formula, so none was compared.", "The gap in r²SCAN is typically 20 to 30% too narrow, by our tests."], "structure": {"cell": {"a": 6.692, "c": 6.266}, "sites": [["Hf", "2a", 0, 0, 0], ["Zr", "2c", 0, 0.5, 0.25], ["Ge", "2b", 0, 0, 0.5], ["Ge", "2d", 0, 0.5, 0.75], ["O", "8i", 0.1867, 0, 0.6937], ["O", "8i", 0.3117, 0, 0.0579]], "relaxed_in": "r²SCAN", "before_relaxation": {"source": "a calculated one from the Alexandria database", "space_group": "I-4m2", "cell": {"a": 6.758, "c": 6.316}, "sites": [["Hf", "2a", 0, 0, 0], ["Zr", "2c", 0, 0.5, 0.25], ["Ge", "2b", 0, 0, 0.5], ["Ge", "2d", 0, 0.5, 0.75], ["O", "8i", 0.1853, 0, 0.6962], ["O", "8i", 0.3116, 0, 0.0567]]}}, "values": {"formation_energy_eV_per_atom": -2.794, "energy_above_hull_meV_per_atom": 21, "cohesive_energy_eV_per_atom": 6.34, "band_gap_eV": 5.1, "gap_is_direct": true, "least_direct_gap_eV": 5.1, "density_g_per_cm3": 6.43, "volume_Å3_per_atom": 11.69, "magnetic_order": "none", "formation_energy_with_spin_orbit_eV_per_atom": -2.792, "band_gap_with_spin_orbit_eV": 5.1, "least_direct_gap_with_spin_orbit_eV": 5.1, "dimensions_of_bonding": 3, "is_polar": false, "nearest_neighbours_Å": {"Ge–O": 1.74, "Hf–O": 2.12, "Zr–O": 2.13}, "neighbours": {"Hf": "8 O (4 at 2.12 and 4 at 2.29 Å)", "Zr": "8 O (4 at 2.13 and 4 at 2.30 Å)", "Ge1": "4 O at 1.74 Å [GeO₄ tetrahedron, angles 92 to 119°]", "Ge2": "4 O at 1.74 Å [GeO₄ tetrahedron, angles 93 to 118°]", "O1": "1 Ge at 1.74 Å, 1 Zr at 2.13 Å and 1 Hf at 2.29 Å", "O2": "1 Ge at 1.74 Å, 1 Hf at 2.12 Å and 1 Zr at 2.30 Å"}, "shortest_distances_of_other_pairs_Å": {"Hf–Ge": 3.13, "Zr–Ge": 3.13, "Hf–Zr": 3.69, "Ge–Ge": 3.69}, "lowest_mixture_of_other_formulas": [{"formula": "HfGeO4", "space_group": "I4_1/a", "share_of_atoms": 0.5, "formation_energy_eV_per_atom": -2.828, "structure_is_from": "the Materials Project"}, {"formula": "ZrGeO4", "space_group": "I4_1/a", "share_of_atoms": 0.5, "formation_energy_eV_per_atom": -2.801, "structure_is_from": "the Materials Project"}], "energy_above_that_mixture_meV_per_atom": 21}, "notes_on_the_results": {"notes": ["Through its 8 O, Hf shares edges with 4 Zr and 2 Ge, and corners with 4 Ge. Through its 8 O, Zr shares edges with 4 Hf and 2 Ge, and corners with 4 Ge. Through its 4 O, Ge1 shares edges with 2 Hf, and corners with 4 Zr. Through its 4 O, Ge2 shares edges with 2 Zr, and corners with 4 Hf.", "No moments survive from a start with parallel spins.", "The band gap is direct, at Γ."]}, "run_times": {"relaxation_and_ground_state": ["The learned potential PET-MAD, first guess at the structure, which DFT may not use (12 atoms): 15 s on 4 vCPUs (Intel Xeon).", "r²SCAN single point, 3 runs (12 atoms): from 7 s (45 k-points) to 16 s (256 k-points) on 4 vCPUs (AMD EPYC), summing to 38 s.", "r²SCAN relaxation (12 atoms, 4×4×4 k-mesh, 5 steps): 13 s on 4 vCPUs (AMD EPYC).", "r²SCAN single point with band energies, 2 runs (12 atoms, 4×4×4 k-mesh): 8 s (bands at 3 k-points) and 16 s (bands at 50 k-points) on 4 vCPUs (AMD EPYC).", "r²SCAN+SOC single point with band energies (12 atoms, 45 k-points, bands at 8 k-points): 20 s on 4 vCPUs (AMD EPYC).", "Together these used 7.3 vCPU-minutes."]}}